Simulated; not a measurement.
{"material": "amorphous Zn₀.₉Hf₀.₁O₀.₈N₀.₂ on Ge", "family": "amorphous insulators on silicon, germanium and other cubic channels", "design": {"channel": "Ge", "host": "Zn", "guest": "Hf", "share": 0.1, "nitrogen": 0.2}, "what": "one periodic stack of amorphous Zn₀.₉Hf₀.₁O₀.₈N₀.₂ and Ge(001), with two interfaces", "formula": "Hf9Zn76Ge88N20O80", "method": "A stack is periodic, with two abrupt interfaces on Ge(001), and has no native oxide, interlayer, hydrogen or fixed charge. The insulator has just enough extra anions to take the electrons of the faces' cut bonds. The insulator was melted and quenched between the faces by the learned potential PET-MAD, with every mass set to 25 u, under restraints that keep the channel whole, its back bonds free of anions, the anions apart and the film unpolarised. Then r²SCAN relaxed it for up to about eight steps at one k-point, with the channel's inner planes held, and lined up the two sides by the potentials at their atoms. The insulator's edges are medians over 6 cells of the glass alone, which PET-MAD quenched and r²SCAN relaxed. They are from PBE0 with 1/ε∞ of exact exchange, in one snapshot of PET-MAD's zero-point and 300 K vibrations. The channel's edges are HSE06's at r²SCAN's lattice, with the valence edge raised as spin–orbit coupling raises r²SCAN's. The code is our DFT code, but for the channel's lattice and spin–orbit shift and the glass's ε∞, which are VASP's.", "check_against_measurements": {"summary": "This method failed its check, against internal photoemission from one group on 12 channels and photoemission from seven groups on silicon. Between channels, a change in the insulator's conduction edge over the channel's valence edge was 0.68 eV off (root mean square), where 0.5 was allowed and predicting no change gives 0.70. A change of insulator was 0.69 eV off for electrons, against 0.64, and 0.87 for holes, against 0.92. Without silica, both were about twice as far off as predicting no change. Against internal photoemission, the conduction edges of insulators other than silica lay 0.5 eV too low on silicon, on average, and 0.5 eV too high on germanium. Barriers for holes were 0.7 eV too high on average, and Al₂O₃'s and HfO₂'s on silicon 0.9 to 2.3 eV too high. Nine of the alloy channels weren't compared, SiGe among them. The channel's gap, which the barrier for electrons subtracts, is unchecked, as are the density, the permittivity and the bonds.", "properties": {}}, "caveats": ["The potential feels no long-range field, and it sets where the ions near the interface end up, and so the interface's dipole. Melting eight pairs again in r²SCAN moved their mean barriers by up to 0.7 eV, and the standard errors leave that out.", "A stack has a gap if r²SCAN gives it over 0.3 eV at its one k-point. The others are averaged in, and the mean is unsound if they are the majority.", "By our own rule, a cell is partly crystallised if its cations' strongest Bragg peak is over half a perfect crystal's. Glassy ones have 0.15 to 0.4 of it, and some lie between.", "The hybrid's gaps of these glasses can miss those of real films by about 2 eV either way. Silica's is 9.9 eV against a measured 8.9 (Afanas'ev and Stesmans, 2000)."], "this_stack": {"electron_barrier_ev": -0.163, "hole_barrier_ev": 2.074, "r2scan_gap_at_one_k_point_ev": 0.24}, "mean_of_all_stacks": {"electron_barrier_ev": 0.204, "hole_barrier_ev": 1.706, "percent_with_a_gap": 60.0}, "partly_crystallised": false, "strongest_bragg_peak_of_the_cations": 0.13, "mean_atom_of_the_channel_faces": {"bonds_to_insulator_anions": 2.0, "bonds_to_insulator_cations": 0.062, "bonds_along_the_face": 0.0, "share_with_under_four_bonds": 0.0}, "largest_force_left_ev_angstrom": 0.073, "quench_ps": 15.0, "structure_from_learned_potential": {"lattice_angstrom": [[11.361, 0.0, 0.0], [0.0, 11.361, 0.0], [0.0, 0.0, 35.814]], "sites_fractional": [["Ge", 0.0177, 0.0039, 0.3983], ["Ge", 0.2409, 0.2256, 0.4007], ["Ge", 0.0138, 0.4985, 0.4037], ["Ge", 0.3043, 0.8047, 0.4029], ["Ge", 0.5047, 0.001, 0.3938], ["Ge", 0.7128, 0.2061, 0.4028], ["Ge", 0.5018, 0.5121, 0.3906], ["Ge", 0.7198, 0.7123, 0.4041], ["Ge", 0.1238, 0.3671, 0.361], ["Ge", 0.3765, 0.1234, 0.3559], ["Ge", 0.1386, 0.8738, 0.3595], ["Ge", 0.3728, 0.6425, 0.3563], ["Ge", 0.6288, 0.365, 0.3596], ["Ge", 0.8701, 0.1184, 0.3615], ["Ge", 0.6307, 0.8663, 0.3592], ["Ge", 0.8805, 0.624, 0.363], ["Ge", 0.996, 0.2467, 0.3199], ["Ge", 0.2495, 0.0007, 0.3171], ["Ge", 0.0022, 0.7502, 0.3205], ["Ge", 0.2466, 0.5008, 0.3201], ["Ge", 0.5002, 0.2522, 0.3178], ["Ge", 0.7517, 0.996, 0.3191], ["Ge", 0.5034, 0.7537, 0.3166], ["Ge", 0.7538, 0.4988, 0.3204], ["Ge", 0.125, 0.125, 0.2776], ["Ge", 0.375, 0.375, 0.2776], ["Ge", 0.125, 0.625, 0.2776], ["Ge", 0.375, 0.875, 0.2776], ["Ge", 0.625, 0.125, 0.2776], ["Ge", 0.875, 0.375, 0.2776], ["Ge", 0.625, 0.625, 0.2776], ["Ge", 0.875, 0.875, 0.2776], ["Ge", 0.0, 0.0, 0.2379], ["Ge", 0.25, 0.25, 0.2379], ["Ge", 0.0, 0.5, 0.2379], ["Ge", 0.25, 0.75, 0.2379], ["Ge", 0.5, 0.0, 0.2379], ["Ge", 0.75, 0.25, 0.2379], ["Ge", 0.5, 0.5, 0.2379], ["Ge", 0.75, 0.75, 0.2379], ["Ge", 0.125, 0.375, 0.1983], ["Ge", 0.375, 0.125, 0.1983], ["Ge", 0.125, 0.875, 0.1983], ["Ge", 0.375, 0.625, 0.1983], ["Ge", 0.625, 0.375, 0.1983], ["Ge", 0.875, 0.125, 0.1983], ["Ge", 0.625, 0.875, 0.1983], ["Ge", 0.875, 0.625, 0.1983], ["Ge", 0.0, 0.25, 0.1586], ["Ge", 0.25, 0.0, 0.1586], ["Ge", 0.0, 0.75, 0.1586], ["Ge", 0.25, 0.5, 0.1586], ["Ge", 0.5, 0.25, 0.1586], ["Ge", 0.75, 0.0, 0.1586], ["Ge", 0.5, 0.75, 0.1586], ["Ge", 0.75, 0.5, 0.1586], ["Ge", 0.125, 0.125, 0.119], ["Ge", 0.375, 0.375, 0.119], ["Ge", 0.125, 0.625, 0.119], ["Ge", 0.375, 0.875, 0.119], ["Ge", 0.625, 0.125, 0.119], ["Ge", 0.875, 0.375, 0.119], ["Ge", 0.625, 0.625, 0.119], ["Ge", 0.875, 0.875, 0.119], ["Ge", 0.0039, 0.9965, 0.0794], ["Ge", 0.2502, 0.2491, 0.0776], ["Ge", 0.0017, 0.4989, 0.0768], ["Ge", 0.2508, 0.7501, 0.0769], ["Ge", 0.5001, 0.0009, 0.0772], ["Ge", 0.7485, 0.2516, 0.0796], ["Ge", 0.4956, 0.5067, 0.0803], ["Ge", 0.7546, 0.749, 0.0802], ["Ge", 0.1226, 0.3687, 0.0363], ["Ge", 0.3776, 0.1283, 0.0354], ["Ge", 0.1262, 0.8747, 0.0365], ["Ge", 0.382, 0.6309, 0.0371], ["Ge", 0.6296, 0.3903, 0.0432], ["Ge", 0.8734, 0.121, 0.0431], ["Ge", 0.6379, 0.8783, 0.0414], ["Ge", 0.8782, 0.6309, 0.0384], ["Ge", 0.9964, 0.224, 0.9991], ["Ge", 0.2259, 0.0238, 0.9967], ["Ge", 0.9772, 0.7745, 0.9965], ["Ge", 0.269, 0.4843, 0.0006], ["Ge", 0.4971, 0.2839, 0.0021], ["Ge", 0.7684, 0.9929, 1.0], ["Ge", 0.537, 0.7413, 0.0012], ["Ge", 0.7361, 0.5237, 0.0004], ["Zn", 0.0246, 0.1116, 0.9249], ["N", 0.9564, 0.9846, 0.8963], ["Zn", 0.3477, 0.3006, 0.4972], ["Zn", 0.0002, 0.2681, 0.7937], ["O", 0.7594, 0.7393, 0.7451], ["O", 0.3143, 0.79, 0.8369], ["Zn", 0.1107, 0.9134, 0.7526], ["O", 0.1635, 0.2011, 0.9112], ["O", 0.2438, 0.7447, 0.4454], ["Hf", 0.3859, 0.649, 0.869], ["O", 0.1959, 0.3871, 0.7187], ["Zn", 0.1913, 0.1018, 0.642], ["O", 0.6071, 0.213, 0.7569], ["N", 0.074, 0.2881, 0.5921], ["O", 0.5929, 0.7863, 0.5244], ["O", 0.28, 0.4688, 0.5026], ["Zn", 0.9305, 0.8131, 0.907], ["O", 0.7532, 0.3641, 0.7108], ["O", 0.3995, 0.4671, 0.4255], ["O", 0.6193, 0.1843, 0.6641], ["O", 0.3005, 0.7119, 0.9173], ["Zn", 0.3812, 0.9744, 0.4738], ["Zn", 0.8114, 0.5671, 0.4658], ["Zn", 0.1637, 0.8982, 0.6759], ["O", 0.054, 0.4757, 0.9071], ["Zn", 0.3402, 0.429, 0.6942], ["O", 0.5556, 0.5288, 0.5461], ["Zn", 0.6239, 0.4105, 0.5148], ["O", 0.2, 0.5435, 0.9622], ["O", 0.9529, 0.3448, 0.6701], ["Zn", 0.8942, 0.7132, 0.7078], ["O", 0.5795, 0.3045, 0.8379], ["Zn", 0.4205, 0.8915, 0.7148], ["O", 0.5913, 0.0855, 0.5836], ["Zn", 0.516, 0.6031, 0.6946], ["Zn", 0.1846, 0.0583, 0.8129], ["O", 0.3797, 0.3789, 0.9813], ["N", 0.5529, 0.9726, 0.7345], ["Zn", 0.869, 0.477, 0.6938], ["O", 0.8466, 0.1751, 0.6272], ["N", 0.7445, 0.9284, 0.6598], ["Zn", 0.1259, 0.8559, 0.4694], ["Zn", 0.4499, 0.1974, 0.659], ["Zn", 0.5479, 0.0642, 0.7784], ["N", 0.0572, 0.0097, 0.6535], ["Zn", 0.8851, 0.8159, 0.7766], ["Zn", 0.6667, 0.7488, 0.889], ["Hf", 0.4237, 0.3787, 0.8429], ["O", 0.2479, 0.2136, 0.5345], ["O", 0.8342, 0.4777, 0.6009], ["O", 0.427, 0.6371, 0.4873], ["Zn", 0.5691, 0.1796, 0.4662], ["O", 0.1347, 0.1779, 0.7799], ["O", 0.8015, 0.9593, 0.5035], ["Zn", 0.9007, 0.9763, 0.6848], ["Zn", 0.9524, 0.4066, 0.9418], ["O", 0.0154, 0.7657, 0.4974], ["Zn", 0.5585, 0.1569, 0.8663], ["O", 0.2046, 0.7994, 0.6282], ["O", 0.9704, 0.565, 0.729], ["O", 0.69, 0.9171, 0.8916], ["Zn", 0.4529, 0.3761, 0.9293], ["Zn", 0.9957, 0.1232, 0.6058], ["O", 0.6289, 0.6277, 0.982], ["N", 0.7929, 0.4488, 0.9605], ["O", 0.9868, 0.9388, 0.4424], ["O", 0.0666, 0.0193, 0.5694], ["N", 0.8171, 0.6837, 0.8915], ["O", 0.2684, 0.9934, 0.9498], ["O", 0.7489, 0.2506, 0.4489], ["Zn", 0.1034, 0.4037, 0.6744], ["Zn", 0.0664, 0.2499, 0.54], ["N", 0.2504, 0.8699, 0.7199], ["Zn", 0.4272, 0.9134, 0.852], ["Zn", 0.7539, 0.3009, 0.845], ["O", 0.0996, 0.1105, 0.9845], ["O", 0.2937, 0.0501, 0.8513], ["Zn", 0.6651, 0.8531, 0.7164], ["Zn", 0.8039, 0.0272, 0.9129], ["N", 0.5196, 0.2852, 0.5054], ["Zn", 0.901, 0.0791, 0.4977], ["O", 0.0743, 0.7615, 0.879], ["Zn", 0.433, 0.0435, 0.5989], ["O", 0.4285, 0.4858, 0.8924], ["O", 0.966, 0.862, 0.7262], ["O", 0.2525, 0.6957, 0.55], ["O", 0.4505, 0.3115, 0.6994], ["O", 0.4477, 0.9881, 0.9051], ["O", 0.83, 0.9514, 0.8075], ["Zn", 0.607, 0.6851, 0.5651], ["Zn", 0.7861, 0.5372, 0.9135], ["O", 0.439, 0.5467, 0.8255], ["Zn", 0.8907, 0.3176, 0.4694], ["Zn", 0.0565, 0.8947, 0.6053], ["Zn", 0.4369, 0.5169, 0.6195], ["Zn", 0.701, 0.9591, 0.8409], ["O", 0.3524, 0.5704, 0.6678], ["N", 0.4096, 0.9093, 0.424], ["Zn", 0.7012, 0.0751, 0.6262], ["Zn", 0.5913, 0.8336, 0.6438], ["N", 0.7111, 0.0692, 0.9597], ["Zn", 0.2195, 0.646, 0.6478], ["Zn", 0.137, 0.1439, 0.469], ["Zn", 0.6685, 0.6008, 0.7641], ["Hf", 0.3099, 0.1083, 0.9014], ["O", 0.7894, 0.4527, 0.5063], ["Zn", 0.1497, 0.3522, 0.8901], ["Zn", 0.8707, 0.8291, 0.476], ["N", 0.0941, 0.9158, 0.8066], ["Zn", 0.1408, 0.4517, 0.5873], ["O", 0.1345, 0.5371, 0.4316], ["Zn", 0.8182, 0.8208, 0.6255], ["O", 0.9537, 0.766, 0.6022], ["Zn", 0.2073, 0.0408, 0.5393], ["O", 0.5775, 0.4957, 0.6506], ["Hf", 0.1423, 0.7478, 0.8285], ["O", 0.713, 0.166, 0.8895], ["Zn", 0.9189, 0.3359, 0.6146], ["Zn", 0.0873, 0.6881, 0.5361], ["O", 0.9074, 0.457, 0.4382], ["Zn", 0.5146, 0.355, 0.7513], ["O", 0.5467, 0.0248, 0.8299], ["Zn", 0.1249, 0.5208, 0.7463], ["Zn", 0.614, 0.3555, 0.679], ["O", 0.3341, 0.9546, 0.5613], ["O", 0.0234, 0.7277, 0.9514], ["O", 0.574, 0.2895, 0.9575], ["O", 0.1214, 0.1188, 0.4127], ["Zn", 0.7537, 0.3054, 0.7606], ["Zn", 0.3955, 0.5629, 0.7735], ["O", 0.8706, 0.8816, 0.9818], ["Hf", 0.1395, 0.6352, 0.9167], ["Zn", 0.8782, 0.4907, 0.5486], ["Hf", 0.7442, 0.2641, 0.9362], ["O", 0.447, 0.8916, 0.625], ["Zn", 0.2417, 0.2911, 0.7642], ["O", 0.5055, 0.8357, 0.9633], ["Zn", 0.5887, 0.9714, 0.9355], ["Zn", 0.6395, 0.0994, 0.7109], ["Zn", 0.6409, 0.9392, 0.5136], ["O", 0.515, 0.7619, 0.8734], ["O", 0.5296, 0.7683, 0.6914], ["O", 0.9705, 0.6941, 0.8074], ["Zn", 0.9223, 0.5394, 0.7811], ["O", 0.5139, 0.0383, 0.4995], ["O", 0.8495, 0.6205, 0.6646], ["N", 0.9971, 0.2095, 0.4939], ["O", 0.7701, 0.5426, 0.803], ["N", 0.2283, 0.6144, 0.7789], ["Zn", 0.8441, 0.2191, 0.6821], ["O", 0.2154, 0.9941, 0.486], ["O", 0.3783, 0.3508, 0.7857], ["O", 0.053, 0.4294, 0.7913], ["O", 0.3214, 0.4457, 0.5834], ["Zn", 0.8374, 0.6402, 0.8412], ["N", 0.9267, 0.2384, 0.9529], ["Hf", 0.2913, 0.5645, 0.4554], ["O", 0.4388, 0.6639, 0.5894], ["O", 0.2057, 0.5948, 0.8611], ["Zn", 0.2481, 0.729, 0.7441], ["Hf", 0.381, 0.5681, 0.539], ["Zn", 0.96, 0.6038, 0.617], ["O", 0.2449, 0.3495, 0.8474], ["Zn", 0.5449, 0.1652, 0.5412], ["O", 0.2722, 0.2417, 0.4494], ["O", 0.6807, 0.7211, 0.6108], ["Zn", 0.8318, 0.0902, 0.775], ["N", 0.8398, 0.2405, 0.8016], ["Zn", 0.3643, 0.8549, 0.9339], ["Zn", 0.718, 0.5669, 0.6303], ["O", 0.7813, 0.3784, 0.8923], ["O", 0.4215, 0.2409, 0.8928], ["Zn", 0.2756, 0.2682, 0.5856], ["Zn", 0.9789, 0.9634, 0.8444], ["Hf", 0.336, 0.8085, 0.5897], ["O", 0.6008, 0.6084, 0.4157], ["N", 0.3313, 0.163, 0.625], ["O", 0.0295, 0.552, 0.5611], ["N", 0.5309, 0.5297, 0.7435], ["Zn", 0.5837, 0.702, 0.478], ["N", 0.594, 0.1082, 0.4186], ["O", 0.1068, 0.5286, 0.6385], ["Zn", 0.1842, 0.4835, 0.8204], ["O", 0.8251, 0.0986, 0.7205], ["N", 0.7498, 0.7215, 0.4554]]}, "structure_after_r2scan": {"lattice_angstrom": [[11.361, 0.0, 0.0], [0.0, 11.361, 0.0], [0.0, 0.0, 35.814]], "sites_fractional": [["Ge", 0.0143, 0.0044, 0.3966], ["Ge", 0.2354, 0.2249, 0.3984], ["Ge", 0.013, 0.5002, 0.4015], ["Ge", 0.3006, 0.8051, 0.401], ["Ge", 0.5033, 0.0002, 0.3916], ["Ge", 0.7122, 0.2059, 0.4006], ["Ge", 0.503, 0.5128, 0.3889], ["Ge", 0.7207, 0.716, 0.4024], ["Ge", 0.121, 0.3673, 0.3598], ["Ge", 0.3744, 0.1233, 0.355], ["Ge", 0.1369, 0.8759, 0.3586], ["Ge", 0.3722, 0.6412, 0.3558], ["Ge", 0.6276, 0.3646, 0.3591], ["Ge", 0.8679, 0.1174, 0.3603], ["Ge", 0.6292, 0.8661, 0.3581], ["Ge", 0.8801, 0.6258, 0.362], ["Ge", 0.9953, 0.2451, 0.3188], ["Ge", 0.2488, 0.0013, 0.316], ["Ge", 0.0021, 0.7508, 0.3194], ["Ge", 0.2459, 0.5006, 0.3193], ["Ge", 0.4995, 0.2519, 0.317], ["Ge", 0.7502, 0.9948, 0.3179], ["Ge", 0.5027, 0.7528, 0.3159], ["Ge", 0.7531, 0.4986, 0.3198], ["Ge", 0.125, 0.125, 0.2776], ["Ge", 0.375, 0.375, 0.2776], ["Ge", 0.125, 0.625, 0.2776], ["Ge", 0.375, 0.875, 0.2776], ["Ge", 0.625, 0.125, 0.2776], ["Ge", 0.875, 0.375, 0.2776], ["Ge", 0.625, 0.625, 0.2776], ["Ge", 0.875, 0.875, 0.2776], ["Ge", 0.0, 0.0, 0.2379], ["Ge", 0.25, 0.25, 0.2379], ["Ge", 0.0, 0.5, 0.2379], ["Ge", 0.25, 0.75, 0.2379], ["Ge", 0.5, 0.0, 0.2379], ["Ge", 0.75, 0.25, 0.2379], ["Ge", 0.5, 0.5, 0.2379], ["Ge", 0.75, 0.75, 0.2379], ["Ge", 0.125, 0.375, 0.1983], ["Ge", 0.375, 0.125, 0.1983], ["Ge", 0.125, 0.875, 0.1983], ["Ge", 0.375, 0.625, 0.1983], ["Ge", 0.625, 0.375, 0.1983], ["Ge", 0.875, 0.125, 0.1983], ["Ge", 0.625, 0.875, 0.1983], ["Ge", 0.875, 0.625, 0.1983], ["Ge", 0.0, 0.25, 0.1586], ["Ge", 0.25, 0.0, 0.1586], ["Ge", 0.0, 0.75, 0.1586], ["Ge", 0.25, 0.5, 0.1586], ["Ge", 0.5, 0.25, 0.1586], ["Ge", 0.75, 0.0, 0.1586], ["Ge", 0.5, 0.75, 0.1586], ["Ge", 0.75, 0.5, 0.1586], ["Ge", 0.125, 0.125, 0.119], ["Ge", 0.375, 0.375, 0.119], ["Ge", 0.125, 0.625, 0.119], ["Ge", 0.375, 0.875, 0.119], ["Ge", 0.625, 0.125, 0.119], ["Ge", 0.875, 0.375, 0.119], ["Ge", 0.625, 0.625, 0.119], ["Ge", 0.875, 0.875, 0.119], ["Ge", 0.003, 0.9968, 0.0792], ["Ge", 0.2492, 0.2491, 0.0773], ["Ge", 0.0014, 0.4988, 0.0769], ["Ge", 0.2507, 0.7492, 0.077], ["Ge", 0.4995, 0.0004, 0.0772], ["Ge", 0.7486, 0.2504, 0.0797], ["Ge", 0.4958, 0.5056, 0.0801], ["Ge", 0.754, 0.7492, 0.0799], ["Ge", 0.1192, 0.3667, 0.0354], ["Ge", 0.3751, 0.1265, 0.0345], ["Ge", 0.1239, 0.8725, 0.0359], ["Ge", 0.3799, 0.6281, 0.0362], ["Ge", 0.6281, 0.387, 0.0425], ["Ge", 0.8707, 0.1188, 0.042], ["Ge", 0.6351, 0.8766, 0.0404], ["Ge", 0.8752, 0.6277, 0.0376], ["Ge", 0.9936, 0.2206, 0.9977], ["Ge", 0.2214, 0.0222, 0.9962], ["Ge", 0.9745, 0.7724, 0.9957], ["Ge", 0.2655, 0.4821, 0.9998], ["Ge", 0.4926, 0.2839, 0.0016], ["Ge", 0.7664, 0.9893, 0.9985], ["Ge", 0.5361, 0.7363, 0.0002], ["Ge", 0.7333, 0.5183, 0.9996], ["Zn", 0.0184, 0.1049, 0.9242], ["N", 0.9516, 0.9788, 0.8942], ["Zn", 0.3435, 0.3047, 0.4936], ["Zn", 0.9954, 0.2558, 0.792], ["O", 0.7536, 0.7233, 0.747], ["O", 0.309, 0.7833, 0.8343], ["Zn", 0.1012, 0.9093, 0.7501], ["O", 0.1573, 0.1914, 0.9078], ["O", 0.2371, 0.7475, 0.4433], ["Hf", 0.3831, 0.6422, 0.8669], ["O", 0.1943, 0.3833, 0.7151], ["Zn", 0.1898, 0.0971, 0.6363], ["O", 0.6043, 0.2062, 0.7525], ["N", 0.0767, 0.2892, 0.591], ["O", 0.5955, 0.7921, 0.5249], ["O", 0.2776, 0.4735, 0.5005], ["Zn", 0.9273, 0.8079, 0.9063], ["O", 0.7514, 0.3595, 0.7079], ["O", 0.4035, 0.474, 0.4253], ["O", 0.6155, 0.1764, 0.6599], ["O", 0.2973, 0.7069, 0.9145], ["Zn", 0.3785, 0.9717, 0.4716], ["Zn", 0.8094, 0.5725, 0.4631], ["Zn", 0.1587, 0.9015, 0.6747], ["O", 0.0503, 0.4699, 0.9051], ["Zn", 0.343, 0.4297, 0.6945], ["O", 0.5486, 0.5299, 0.5437], ["Zn", 0.6191, 0.4143, 0.5119], ["O", 0.2016, 0.5365, 0.9596], ["O", 0.9525, 0.3412, 0.6679], ["Zn", 0.8853, 0.7079, 0.7067], ["O", 0.5728, 0.2942, 0.8342], ["Zn", 0.4156, 0.8878, 0.7098], ["O", 0.5949, 0.0727, 0.5748], ["Zn", 0.5185, 0.5985, 0.6919], ["Zn", 0.1791, 0.0482, 0.8113], ["O", 0.3767, 0.3775, 0.9802], ["N", 0.5457, 0.9693, 0.7329], ["Zn", 0.8693, 0.472, 0.6917], ["O", 0.8442, 0.1821, 0.6225], ["N", 0.7547, 0.9341, 0.6465], ["Zn", 0.1183, 0.8561, 0.4684], ["Zn", 0.4443, 0.1925, 0.6567], ["Zn", 0.5432, 0.066, 0.7769], ["N", 0.0532, 0.0073, 0.6499], ["Zn", 0.8834, 0.806, 0.7763], ["Zn", 0.6633, 0.744, 0.8873], ["Hf", 0.4181, 0.3706, 0.8408], ["O", 0.2475, 0.2143, 0.5317], ["O", 0.8325, 0.4793, 0.598], ["O", 0.4215, 0.6488, 0.4866], ["Zn", 0.5672, 0.1786, 0.4633], ["O", 0.1296, 0.1654, 0.7764], ["O", 0.797, 0.9661, 0.5071], ["Zn", 0.8908, 0.968, 0.68], ["Zn", 0.944, 0.3993, 0.9383], ["O", 0.0076, 0.771, 0.4978], ["Zn", 0.553, 0.15, 0.8649], ["O", 0.2027, 0.799, 0.6287], ["O", 0.9639, 0.5609, 0.728], ["O", 0.6835, 0.9123, 0.8901], ["Zn", 0.4442, 0.3695, 0.928], ["Zn", 0.9938, 0.1258, 0.6029], ["O", 0.6292, 0.6245, 0.9808], ["N", 0.7853, 0.4406, 0.9591], ["O", 0.9824, 0.9395, 0.4404], ["O", 0.0694, 0.0207, 0.5678], ["N", 0.8139, 0.6776, 0.8905], ["O", 0.266, 0.9894, 0.9494], ["O", 0.7483, 0.252, 0.4463], ["Zn", 0.1055, 0.3957, 0.6697], ["Zn", 0.0683, 0.2525, 0.5383], ["N", 0.2457, 0.8689, 0.7182], ["Zn", 0.4239, 0.9058, 0.8501], ["Zn", 0.7492, 0.2925, 0.8434], ["O", 0.0972, 0.1087, 0.9821], ["O", 0.2889, 0.0421, 0.8494], ["Zn", 0.6397, 0.8311, 0.7307], ["Zn", 0.7991, 0.0212, 0.9115], ["N", 0.5151, 0.2893, 0.501], ["Zn", 0.8959, 0.0855, 0.5001], ["O", 0.0707, 0.7561, 0.8776], ["Zn", 0.4393, 0.0375, 0.5961], ["O", 0.4259, 0.478, 0.8899], ["O", 0.9552, 0.857, 0.7237], ["O", 0.2454, 0.6987, 0.5515], ["O", 0.4496, 0.3067, 0.6962], ["O", 0.4416, 0.9774, 0.9032], ["O", 0.8207, 0.9435, 0.8043], ["Zn", 0.6029, 0.6832, 0.5637], ["Zn", 0.7767, 0.5327, 0.9133], ["O", 0.4327, 0.5384, 0.8229], ["Zn", 0.8872, 0.3218, 0.468], ["Zn", 0.0549, 0.8945, 0.6035], ["Zn", 0.437, 0.5151, 0.6173], ["Zn", 0.6962, 0.9541, 0.8396], ["O", 0.3534, 0.5683, 0.6663], ["N", 0.4082, 0.9075, 0.4217], ["Zn", 0.7036, 0.0785, 0.6188], ["Zn", 0.6039, 0.8391, 0.645], ["N", 0.7065, 0.0636, 0.9577], ["Zn", 0.2195, 0.6446, 0.6474], ["Zn", 0.1321, 0.1435, 0.4672], ["Zn", 0.662, 0.5776, 0.7657], ["Hf", 0.3046, 0.0993, 0.8999], ["O", 0.7855, 0.4561, 0.5035], ["Zn", 0.1462, 0.3451, 0.8884], ["Zn", 0.8611, 0.8362, 0.4778], ["N", 0.0843, 0.9071, 0.804], ["Zn", 0.142, 0.454, 0.5847], ["O", 0.1386, 0.5372, 0.4274], ["Zn", 0.8207, 0.8227, 0.6125], ["O", 0.9623, 0.7593, 0.5925], ["Zn", 0.2109, 0.0401, 0.5371], ["O", 0.5777, 0.4905, 0.6483], ["Hf", 0.1373, 0.74, 0.8272], ["O", 0.7074, 0.1609, 0.8876], ["Zn", 0.9193, 0.3398, 0.6118], ["Zn", 0.0717, 0.7018, 0.5404], ["O", 0.9074, 0.4615, 0.4366], ["Zn", 0.5091, 0.3459, 0.7493], ["O", 0.5417, 0.019, 0.8276], ["Zn", 0.1204, 0.5154, 0.7432], ["Zn", 0.6126, 0.3474, 0.6763], ["O", 0.3342, 0.9506, 0.5603], ["O", 0.0212, 0.7227, 0.9506], ["O", 0.5671, 0.2825, 0.9565], ["O", 0.1153, 0.1215, 0.4107], ["Zn", 0.7506, 0.2981, 0.7576], ["Zn", 0.388, 0.5551, 0.7713], ["O", 0.87, 0.88, 0.9798], ["Hf", 0.1354, 0.6288, 0.9156], ["Zn", 0.876, 0.4918, 0.5454], ["Hf", 0.7373, 0.2578, 0.9351], ["O", 0.4514, 0.8905, 0.6259], ["Zn", 0.2313, 0.2861, 0.7623], ["O", 0.5033, 0.8257, 0.961], ["Zn", 0.5821, 0.9658, 0.9347], ["Zn", 0.6369, 0.0888, 0.7066], ["Zn", 0.6347, 0.9523, 0.5217], ["O", 0.5151, 0.753, 0.8669], ["O", 0.5353, 0.7643, 0.6908], ["O", 0.9663, 0.6818, 0.8062], ["Zn", 0.9205, 0.5276, 0.78], ["O", 0.5094, 0.0395, 0.497], ["O", 0.8518, 0.6174, 0.6624], ["N", 0.994, 0.2127, 0.4926], ["O", 0.7692, 0.5262, 0.803], ["N", 0.2217, 0.6093, 0.7763], ["Zn", 0.8441, 0.2139, 0.6785], ["O", 0.2121, 0.994, 0.4839], ["O", 0.3711, 0.344, 0.7827], ["O", 0.0531, 0.4163, 0.7876], ["O", 0.3206, 0.4452, 0.5815], ["Zn", 0.8344, 0.6286, 0.8409], ["N", 0.9216, 0.2319, 0.9515], ["Hf", 0.2904, 0.5699, 0.4535], ["O", 0.4371, 0.6642, 0.5885], ["O", 0.2015, 0.5875, 0.859], ["Zn", 0.2451, 0.728, 0.7429], ["Hf", 0.3744, 0.5739, 0.5373], ["Zn", 0.9587, 0.6019, 0.6149], ["O", 0.2397, 0.3418, 0.845], ["Zn", 0.5348, 0.1697, 0.5367], ["O", 0.2663, 0.2435, 0.4468], ["O", 0.6826, 0.7187, 0.6085], ["Zn", 0.8261, 0.0808, 0.7713], ["N", 0.8335, 0.2308, 0.7988], ["Zn", 0.3582, 0.8484, 0.934], ["Zn", 0.7174, 0.5661, 0.6287], ["O", 0.7774, 0.3722, 0.8907], ["O", 0.415, 0.2329, 0.8909], ["Zn", 0.2786, 0.2689, 0.5826], ["Zn", 0.9731, 0.9579, 0.8425], ["Hf", 0.3352, 0.8085, 0.5908], ["O", 0.6063, 0.6077, 0.4122], ["N", 0.3331, 0.1569, 0.6204], ["O", 0.0283, 0.5468, 0.5577], ["N", 0.5244, 0.5213, 0.741], ["Zn", 0.5806, 0.7149, 0.4777], ["N", 0.5942, 0.1076, 0.4159], ["O", 0.1063, 0.5292, 0.6366], ["Zn", 0.1772, 0.4765, 0.8187], ["O", 0.8192, 0.0917, 0.7162], ["N", 0.7455, 0.728, 0.454]]}, "definitions": "The barrier for holes is the channel's valence edge less the insulator's, and that for electrons is the insulator's conduction edge less the channel's. By our own rule, the glass's valence edge passes over one filled level for every 20 anions, which in oxides usually puts it 0.2 to 0.7 eV under the highest, and with nitrogen can put it further. Its conduction edge passes over up to as many empty levels that are spread over fewer than ten atoms.", "run_times": ["r²SCAN and HSE06 on the channel's crystal in our DFT code (8 atoms): 44 s on 16 vCPUs (Intel Xeon).", "melt, quench and vibrations of the glass with PET-MAD, 6 runs (140 atoms): 2,527 to 3,465 s each on 4 vCPUs (AMD EPYC).", "r²SCAN relaxation of the glass in our DFT code, 6 runs (140 atoms): 494 to 1,724 s each on 16 vCPUs (AMD EPYC, Intel Xeon).", "levels of the glass in our DFT code, once with HSE06 and twice with dielectric-dependent PBE0, 6 runs (140 atoms): 813 to 2,065 s each on 16 vCPUs (AMD EPYC, Intel Xeon).", "melt and quench of the insulator on the channel with PET-MAD, 10 runs (273 atoms): 650 to 1,771 s each on 16 vCPUs (AMD EPYC, Intel Xeon).", "r²SCAN relaxation of the stack in our DFT code, 10 runs (273 atoms): 376 to 1,138 s each on 16 vCPUs (Intel Xeon)."]}